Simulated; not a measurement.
{"material": "amorphous SiO₂/largely crystalline HfO₂ with an oxide layer of 50% In and 50% Sc", "family": "dipole layers between amorphous silica and largely crystalline hafnia", "design": {"dopant": "In", "codopant": "Sc", "share": 50}, "added_cations_1e14_per_cm2": {"In": 3.63, "Sc": 3.63}, "method": "Learned potentials made this structure. NEP89 quenched the two films, and PET-MAD relaxed them, and then, with every mass set to 25 u, melted the middle of the stack at 5000 K, held it at 3200 K for 4.5 ps, cooled it to 1400 K in 9 ps and then to 100 K, and relaxed it. r²SCAN at 500 eV (PAW, Γ point, dipole correction) then relaxed it for up to 12 steps, towards 0.12 eV/Å. Atoms tagged 0 stayed where the potentials put them, and those tagged 2 moved as one body. The undoped stacks' and crystalline oxides' values were calculated beforehand in the DFT code, with the same PAW files. A threshold shift is the vacuum step of a blank, which is the same stack with a layer of HfO₂, less this stack's.", "check_against_measurements": "This method missed its check: for six elements, differences between mean shifts were 0.32 V off, where 0.25 was allowed and predicting no change gives 0.44. That supports a large change's direction, and not its size. The other quantities are unchecked. No measured shift was compared for In. Measured with Sc alone, in other stacks: −0.05 V for a whole film of its oxide, with fixed charge taken out (Adachi et al., ECS Transactions 11(4), 157, 2007).", "limits": "There is no silicon channel, gate metal or fixed charge, and the layer was put at the interface by hand. The potentials have no explicit long-range electrostatics. PET-MAD's energies favour large dipoles more than r²SCAN's do, so it probably exaggerates differences between layers. The slab's free faces can set its gap. The melt's height is fixed by an assumed volume for each oxide, which the added thickness mostly repeats.", "note": "This is one small glass. Its step scatters from glass to glass by 0.6 to 1.2 V, depending on the layer, so only the mean of many is a prediction. A state's shares are as the DFT code divides it among the atoms, and another division would give other shares.", "zero_of_the_shifts": "The blank only adds HfO₂ to HfO₂, which should shift nothing, yet its vacuum step lies 0.26 ± 0.05 V from that of the stack with no layer, for an unknown cause. So the zero of these shifts is unsure by about that much, and those from the blank were mostly more negative than the measured ones. This layer's mean shift is negative from the blank and positive from the stack with no layer, so the calculation doesn't show which way it moves a threshold.", "threshold_shift_of_all_cells_V": {"mean": -0.08, "standard_error": 0.066, "cells": 127, "mean_from_the_stack_with_no_layer": 0.192}, "r2SCAN": {"vacuum_step_hafnia_less_silica_eV": -1.595, "slab_gap_eV": 3.453, "highest_filled_state_shares": {"O": 0.95, "Si": 0.03, "Hf": 0.0, "Sc": 0.02, "In": 0.0}, "lowest_empty_state_shares": {"O": 0.5, "Si": 0.01, "Hf": 0.12, "Sc": 0.02, "In": 0.36}, "threshold_shift_V": -0.266, "largest_force_left_eV_per_angstrom": 0.12, "dopants": {"In": {"effective_coordination_number": 4.96, "oxygen_bond_angstrom": 2.163, "share_of_its_oxygens_on_Si": 0.33, "share_of_its_oxygens_on_Hf": 0.67}, "Sc": {"effective_coordination_number": 4.78, "oxygen_bond_angstrom": 2.054, "share_of_its_oxygens_on_Si": 0.69, "share_of_its_oxygens_on_Hf": 0.23}}, "Si_O_Si_bridges": 40, "oxygens_on_one_Si": 16, "O_O_bonds": 0}, "structure_from_the_learned_potentials": {"cell_angstrom": [10.5, 10.5, 28.0], "elements": "O O O O Si O Si O O O O O Si O O Si Si Si O Si Si O O O Si O Si O O Si O O O Si O O O O O Si Si O O Si O O O O O Si Si O O O O O O Si Si O Si O O O Si Si O O Si O O Si O Hf Hf O O O O O O O O O O O O Hf O O Hf Hf O O O Hf Hf O O Hf O Hf Hf O Hf Hf Hf Hf O O Hf O Hf O O O O O O O O O O Hf O O O O Hf Hf Hf Hf O O O O Hf O Hf O O Hf O O O O Sc O Sc In In O In O Sc O O O O O Sc In O O", "tags": "01001111001000010100011011110001001000001110110010001011111100011010110121211222221112211222122211121112112111222212111121112122211212222221211111111111111111111111", "positions_angstrom": [[7.958, 3.794, 7.422], [5.931, 8.371, 9.84], [5.118, 6.359, 5.122], [9.864, 5.05, 5.871], [2.958, 9.552, 9.376], [0.977, 2.777, 9.638], [4.524, 4.455, 9.95], [5.045, 7.713, 12.303], [9.252, 0.925, 7.573], [0.346, 1.408, 5.44], [4.492, 3.818, 11.432], [6.62, 9.999, 7.436], [1.799, 3.466, 8.384], [5.679, 4.941, 7.211], [5.818, 0.955, 5.263], [6.61, 0.768, 17.454], [1.825, 1.175, 6.118], [4.745, 7.597, 10.692], [1.164, 7.209, 6.329], [4.845, 2.131, 5.813], [5.746, 4.946, 5.578], [5.975, 3.872, 9.426], [5.394, 1.298, 11.139], [1.703, 10.051, 6.123], [0.9, 1.307, 10.347], [1.412, 6.807, 12.711], [8.426, 6.137, 11.832], [3.966, 5.045, 14.164], [5.318, 7.782, 7.451], [0.31, 5.913, 6.903], [3.46, 8.271, 5.777], [0.799, 1.44, 11.962], [8.858, 8.914, 8.602], [5.643, 9.071, 8.385], [3.353, 8.415, 10.455], [2.117, 8.838, 8.202], [7.311, 4.863, 5.113], [4.976, 3.59, 5.062], [1.847, 2.175, 7.406], [2.095, 8.552, 6.603], [9.405, 7.462, 9.294], [8.765, 2.029, 13.816], [7.451, 0.511, 9.508], [9.296, 1.217, 5.944], [0.322, 9.321, 12.475], [3.26, 3.949, 9.023], [4.357, 10.012, 8.703], [9.771, 6.56, 7.928], [8.293, 6.703, 10.27], [6.4, 3.652, 7.894], [5.002, 7.804, 5.851], [8.697, 2.614, 5.368], [7.017, 5.752, 12.651], [8.28, 0.032, 5.394], [10.002, 0.47, 10.016], [7.611, 0.145, 12.075], [0.12, 7.662, 10.399], [8.878, 0.041, 8.881], [7.031, 1.157, 10.93], [9.242, 7.323, 12.692], [6.719, 10.214, 5.798], [3.318, 1.574, 5.54], [5.481, 2.404, 7.324], [8.701, 10.007, 14.378], [4.422, 8.71, 13.522], [8.514, 4.124, 5.925], [2.16, 0.337, 9.958], [6.064, 8.851, 5.174], [4.836, 2.437, 12.192], [1.734, 3.849, 15.456], [1.253, 4.799, 7.635], [0.303, 7.765, 12.071], [6.431, 2.466, 21.115], [6.26, 4.39, 17.309], [7.896, 2.464, 22.507], [6.006, 2.536, 13.344], [2.213, 2.176, 17.93], [1.178, 5.966, 21.118], [1.178, 9.471, 21.114], [1.181, 2.469, 21.124], [9.154, 9.479, 20.917], [3.942, 7.72, 22.874], [7.259, 1.003, 15.988], [2.637, 4.424, 18.908], [10.141, 7.66, 19.172], [6.748, 4.212, 22.937], [3.905, 9.48, 20.918], [9.348, 9.538, 18.707], [2.654, 7.737, 18.951], [3.94, 4.218, 22.884], [5.318, 7.714, 21.408], [7.9, 5.963, 22.506], [5.76, 9.832, 17.502], [1.503, 7.719, 22.927], [9.156, 2.467, 20.925], [5.312, 0.716, 21.407], [5.777, 6.024, 14.273], [4.226, 7.549, 14.674], [0.607, 0.686, 14.836], [0.062, 0.719, 21.409], [0.562, 7.595, 15.396], [9.139, 5.71, 18.762], [1.62, 0.732, 16.68], [6.753, 7.714, 22.933], [3.759, 6.069, 18.608], [4.003, 2.669, 18.724], [7.901, 9.468, 22.504], [3.513, 3.216, 15.01], [10.373, 0.72, 19.364], [7.38, 6.205, 18.018], [2.65, 5.966, 22.504], [6.428, 9.466, 21.118], [2.649, 2.468, 22.512], [9.188, 4.218, 22.881], [5.113, 6.184, 17.023], [1.496, 0.716, 22.936], [10.265, 2.288, 17.03], [5.186, 4.373, 19.213], [2.394, 6.051, 16.894], [10.412, 4.063, 19.274], [9.187, 0.716, 22.882], [0.141, 9.78, 17.223], [8.018, 3.851, 18.285], [1.297, 4.222, 17.393], [6.745, 0.716, 22.933], [4.549, 0.755, 19.349], [3.938, 0.719, 22.88], [1.5, 4.22, 22.939], [0.065, 7.719, 21.405], [9.278, 2.371, 18.799], [4.004, 9.404, 18.795], [0.064, 4.216, 21.413], [5.9, 2.181, 17.805], [9.155, 5.969, 20.921], [9.192, 7.72, 22.874], [3.908, 5.964, 20.921], [2.649, 9.471, 22.502], [3.905, 2.471, 20.926], [5.312, 4.213, 21.412], [3.03, 9.331, 13.117], [6.429, 5.962, 21.122], [6.456, 7.789, 17.19], [5.244, 7.771, 19.124], [10.337, 5.632, 17.251], [6.628, 4.587, 15.346], [2.752, 9.708, 17.302], [7.91, 3.54, 12.788], [7.934, 0.672, 18.471], [9.315, 1.211, 15.5], [2.148, 0.583, 13.414], [9.082, 8.089, 14.993], [7.034, 7.4, 15.242], [2.283, 6.467, 14.585], [4.571, 6.068, 10.173], [9.59, 0.343, 12.628], [5.494, 9.792, 13.996], [8.279, 8.617, 17.266], [3.073, 1.254, 15.396], [4.284, 3.636, 16.798], [9.224, 4.771, 11.987], [6.862, 0.598, 13.984], [1.186, 7.804, 17.398], [3.487, 2.169, 13.039], [7.772, 2.557, 11.134]]}, "structure_after_r2SCAN": {"cell_angstrom": [10.5, 10.5, 28.0], "elements": "O O O O Si O Si O O O O O Si O O Si Si Si O Si Si O O O Si O Si O O Si O O O Si O O O O O Si Si O O Si O O O O O Si Si O O O O O O Si Si O Si O O O Si Si O O Si O O Si O Hf Hf O O O O O O O O O O O O Hf O O Hf Hf O O O Hf Hf O O Hf O Hf Hf O Hf Hf Hf Hf O O Hf O Hf O O O O O O O O O O Hf O O O O Hf Hf Hf Hf O O O O Hf O Hf O O Hf O O O O Sc O Sc In In O In O Sc O O O O O Sc In O O", "tags": "01001111001000010100011011110001001000001110110010001011111100011010110121211222221112211222122211121112112111222212111121112122211212222221211111111111111111111111", "positions_angstrom": [[7.958, 3.794, 7.422], [5.947, 8.382, 9.838], [5.118, 6.359, 5.122], [9.864, 5.05, 5.871], [2.957, 9.554, 9.367], [0.949, 2.784, 9.61], [4.527, 4.47, 9.908], [5.047, 7.654, 12.269], [9.252, 0.925, 7.573], [0.346, 1.408, 5.44], [4.508, 3.851, 11.389], [6.62, 9.999, 7.436], [1.799, 3.466, 8.384], [5.679, 4.941, 7.211], [5.818, 0.955, 5.263], [6.612, 0.791, 17.244], [1.825, 1.175, 6.118], [4.75, 7.59, 10.652], [1.164, 7.209, 6.329], [4.845, 2.131, 5.813], [5.746, 4.946, 5.578], [5.981, 3.888, 9.415], [5.362, 1.3, 11.01], [1.703, 10.051, 6.123], [0.877, 1.31, 10.296], [1.451, 6.759, 12.541], [8.447, 6.109, 11.752], [3.98, 5.053, 13.946], [5.318, 7.782, 7.451], [0.31, 5.913, 6.903], [3.46, 8.271, 5.777], [0.761, 1.454, 11.894], [8.858, 8.914, 8.602], [5.643, 9.071, 8.385], [3.363, 8.412, 10.433], [2.117, 8.838, 8.202], [7.311, 4.863, 5.113], [4.976, 3.59, 5.062], [1.847, 2.175, 7.406], [2.095, 8.552, 6.603], [9.412, 7.466, 9.26], [8.719, 1.982, 13.672], [7.445, 0.569, 9.427], [9.296, 1.217, 5.944], [0.348, 9.306, 12.4], [3.263, 3.939, 9.003], [4.357, 10.012, 8.703], [9.771, 6.56, 7.928], [8.312, 6.686, 10.209], [6.4, 3.652, 7.894], [5.002, 7.804, 5.851], [8.697, 2.614, 5.368], [7.006, 5.762, 12.493], [8.28, 0.032, 5.394], [9.982, 0.459, 9.996], [7.585, 0.135, 11.943], [0.142, 7.677, 10.321], [8.862, 0.037, 8.857], [7.004, 1.189, 10.844], [9.282, 7.293, 12.599], [6.719, 10.214, 5.798], [3.318, 1.574, 5.54], [5.481, 2.404, 7.324], [8.679, 9.975, 14.209], [4.402, 8.693, 13.451], [8.514, 4.124, 5.925], [2.15, 0.342, 9.934], [6.064, 8.851, 5.174], [4.809, 2.422, 12.066], [1.753, 3.896, 15.196], [1.253, 4.799, 7.635], [0.338, 7.756, 11.977], [6.472, 2.503, 20.815], [6.304, 4.393, 17.023], [7.937, 2.5, 22.208], [5.914, 2.487, 13.277], [2.233, 2.238, 17.662], [1.219, 6.003, 20.818], [1.22, 9.507, 20.815], [1.222, 2.506, 20.824], [9.195, 9.516, 20.617], [3.983, 7.757, 22.574], [7.266, 1.021, 15.795], [2.666, 4.453, 18.654], [10.197, 7.693, 18.87], [6.79, 4.248, 22.637], [3.946, 9.517, 20.618], [9.357, 9.574, 18.433], [2.7, 7.757, 18.693], [3.982, 4.255, 22.584], [5.359, 7.751, 21.108], [7.942, 6.0, 22.206], [5.76, 9.86, 17.249], [1.545, 7.756, 22.627], [9.198, 2.504, 20.625], [5.353, 0.753, 21.107], [5.756, 6.052, 14.089], [4.204, 7.559, 14.615], [0.59, 0.709, 14.621], [0.104, 0.756, 21.11], [0.593, 7.628, 15.183], [9.159, 5.734, 18.452], [1.594, 0.793, 16.452], [6.795, 7.751, 22.633], [3.794, 6.077, 18.333], [4.022, 2.703, 18.442], [7.942, 9.504, 22.204], [3.518, 3.215, 14.749], [10.423, 0.753, 19.062], [7.394, 6.208, 17.726], [2.692, 6.003, 22.204], [6.469, 9.502, 20.818], [2.69, 2.504, 22.212], [9.229, 4.255, 22.581], [5.147, 6.164, 16.726], [1.538, 0.753, 22.636], [10.292, 2.314, 16.773], [5.22, 4.41, 18.922], [2.401, 6.07, 16.664], [10.446, 4.098, 18.981], [9.229, 0.752, 22.582], [0.062, 9.856, 16.896], [8.059, 3.876, 17.997], [1.313, 4.255, 17.137], [6.786, 0.753, 22.633], [4.563, 0.787, 19.059], [3.98, 0.756, 22.58], [1.541, 4.257, 22.639], [0.107, 7.756, 21.105], [9.302, 2.402, 18.526], [4.026, 9.436, 18.513], [0.106, 4.252, 21.113], [5.923, 2.218, 17.566], [9.196, 6.006, 20.621], [9.234, 7.757, 22.574], [3.949, 6.001, 20.621], [2.691, 9.508, 22.202], [3.947, 2.508, 20.626], [5.354, 4.249, 21.112], [3.023, 9.285, 12.984], [6.47, 5.999, 20.822], [6.451, 7.8, 16.926], [5.27, 7.793, 18.831], [10.318, 5.632, 16.931], [6.703, 4.569, 15.056], [2.685, 9.743, 17.094], [7.864, 3.563, 12.786], [7.933, 0.698, 18.261], [9.309, 1.154, 15.332], [2.132, 0.529, 13.244], [9.114, 8.072, 14.794], [7.053, 7.407, 15.004], [2.276, 6.411, 14.411], [4.565, 6.082, 10.099], [9.574, 0.327, 12.49], [5.463, 9.782, 13.904], [8.255, 8.627, 17.057], [3.068, 1.266, 15.191], [4.315, 3.644, 16.518], [9.22, 4.739, 11.96], [6.845, 0.575, 13.836], [1.228, 7.88, 17.15], [3.407, 2.138, 12.807], [7.691, 2.6, 11.107]]}, "run_times": ["melt and quench of 2 cells with the learned potential PET-MAD, 64 runs (164 atoms): 2,557 to 7,213 s each on 4 vCPUs (AMD EPYC, Intel Xeon).", "r²SCAN relaxation, 128 runs (164 atoms): 101 to 719 s each on 16 vCPUs (AMD EPYC, Intel Xeon).", "HSE06 single point, 4 runs (164 atoms): 594 to 761 s each on 16 vCPUs (AMD EPYC, Intel Xeon)."]}